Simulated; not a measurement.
{"formula": "MgIr4Zn2Sn", "space_group": "P4/mmm", "property": "Bader charges", "method": {"name": "r²SCAN, with Bader's analysis of the density", "program": "our DFT code", "known_error": "In our tests on over 100 crystals, our DFT code's and VASP's mean charges of an element differed by 0.01 e in the median, and by about 0.3 e at most, in perchlorates, where our DFT code's match a calculation with all the electrons."}, "notes": ["Sites are numbered by element in the order of the structure's list, and are given only where an element's atoms differ by 0.05 e or more.", "A Bader charge is not an oxidation state: in a salt it's usually smaller, and in an alloy it also counts how the atoms share the space.", "Our own script averages the atoms' charges, and gives any maximum of the density on a bond between two like atoms of a non-metal or metalloid to those atoms.", "Electrons between the atoms, as in an electride, count as an atom's unless the density has a maximum there.", "The values leave out spin–orbit coupling."], "values": {"mean_charges_e": {"Mg": 1.63, "Ir": -0.98, "Zn": 0.6, "Sn": 1.08}, "charges_of_unlike_sites_e": {"Zn1": 0.64, "Zn2": 0.57}, "mean_basin_volumes_Å3": {"Mg": 4.7, "Ir": 19.8, "Zn": 10.1, "Sn": 12.9}}, "structure": {"cell": {"a": 4.363, "c": 6.14}, "sites": [["Mg", "1a", 0, 0, 0], ["Ir", "4i", 0, 0.5, 0.2481], ["Zn", "1b", 0, 0, 0.5], ["Zn", "1c", 0.5, 0.5, 0], ["Sn", "1d", 0.5, 0.5, 0.5]], "relaxed_in": "r²SCAN", "starting_structure": "a calculated one from the Open Quantum Materials Database"}, "ground_state": {"method": "r²SCAN", "program": "our DFT code", "energy_above_hull_meV_per_atom": 31, "magnetic_order": "none"}, "run_times": {"this_property": ["Our DFT code, r²SCAN single point with Bader charges (8 atoms, 720 k-points): 25 s on 4 vCPUs (AMD EPYC)."]}}